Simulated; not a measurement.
{"formula": "VWPt2", "space_group": "Cmmm", "property": "magnetic ordering temperature, exchange couplings and magnons", "method": {"name": "r²SCAN linear response, with a classical Monte Carlo", "program": "The DFT code and UppASD 6.0.2"}, "notes": ["The spins are turned slightly, with all the electrons free to relax, and the energy is mapped on E = −Σ J e·e over pairs of unit vectors, so a positive J favours parallel spins.", "The Curie–Weiss temperature is much rougher than an ordering temperature, and can have the wrong sign where couplings compete.", "A coupling's neighbours are the number of such pairs that an atom of its first site has, on average.", "The values leave out spin–orbit coupling.", "The remaining notes are on the crystal's structure and ground state.", "r²SCAN can give a metal moments that are too large, or that the real one lacks, and can choose the wrong order."], "caution": "Some of these results are doubtful; see the notes after them.", "values": {"neel_temperature_K": 425, "mean_field_temperature_K": 647, "curie_weiss_temperature_K": -5.6, "model_keeps_the_order": true, "magnon_bandwidth_meV": 467, "fastest_magnon_speed_km_per_s": 120, "slowest_magnon_speed_km_per_s": 39, "mean_spins_with_what_they_induce_μB": {"V": 1.01}, "chief_couplings": [{"pair": "V–V", "distance_Å": 2.71, "neighbours": 2, "spins": "opposed", "J_meV": -42.7}, {"pair": "V–V", "distance_Å": 5.41, "neighbours": 2, "spins": "parallel", "J_meV": 22.3}, {"pair": "V–V", "distance_Å": 5.41, "neighbours": 2, "spins": "parallel", "J_meV": 9.6}, {"pair": "V–V", "distance_Å": 5.56, "neighbours": 8, "spins": "parallel", "J_meV": 3.5}, {"pair": "V–V", "distance_Å": 7.28, "neighbours": 8, "spins": "opposed", "J_meV": 0.9}, {"pair": "V–V", "distance_Å": 8.13, "neighbours": 2, "spins": "opposed", "J_meV": -4.8}, {"pair": "V–V", "distance_Å": 9.47, "neighbours": 8, "spins": "parallel", "J_meV": -1.3}, {"pair": "V–V", "distance_Å": 9.47, "neighbours": 8, "spins": "parallel", "J_meV": -0.5}, {"pair": "V–V", "distance_Å": 10.82, "neighbours": 2, "spins": "parallel", "J_meV": 4.2}]}, "structure": {"cell": {"a": 5.408, "b": 8.074, "c": 2.711}, "sites": [["V", "2a", 0, 0, 0], ["W", "2b", 0.5, 0, 0], ["Pt", "4f", 0.25, 0.25, 0.5]], "relaxed_in": "r²SCAN", "starting_structure": "a calculated one from the Alexandria database"}, "ground_state": {"method": "r²SCAN", "program": "dft", "energy_above_hull_meV_per_atom": 50, "magnetic_order": "antiferromagnetic"}, "notes_on_the_results": {"notes": ["In this calculation it is a metal. The moment on W (0.17 μB) counts as induced, and not as a spin. Induced moments are by Hirshfeld's partitioning.", "All of one atom's couplings add up to: V +167 meV. In such a sum each counts as positive where it favours this order. The model fades them out between 12 and 24 Å, and each sum is of the faded ones, though the chief couplings are given whole. In the model, parallel spins lie 84 meV per spin above this order, with the structure held.", "In the model this order is stable against every small turn, so no spiral, canting or other order lies lower.", "Moments this small change their size as they turn, which the model leaves out, so the temperatures may be wrong by a factor of two or more.", "The magnons are from linear spin-wave theory without anisotropy. The higher magnons would be broadened by the electrons' spin flips. The model holds these small moments at a fixed size, so its magnons may be far off.", "The response is on a k-mesh of 729 points, with a smearing of 0.1 eV.", "A metal's distant couplings converge slowly. In our test on 142 metals of up to 16 atoms, by the force theorem, a k-mesh 1.5 times as fine, with the couplings faded out by 36 Å, changed the mean-field temperature by a median 1%. It changed those stiffnesses and magnon speeds that we would give as values by a median 3%, and one in ten by over 14%, and it reversed the order's stability against small turns in 9 of the metals."]}, "run_times": {"this_property": ["r²SCAN single point (8 atoms, 5×5×5 k-mesh, spin-polarised, light settings): 13 s on 4 vCPUs (Intel Xeon).", "r²SCAN single point with exchange couplings (8 atoms, 9×9×9 k-mesh, spin-polarised): 19 min on 8 vCPUs (Intel Xeon).", "UppASD, classical Heisenberg Monte Carlo temperature scan with the model's ground state and spin waves (2 spins and 984 couplings per cell, supercells of some thousands of spins): 7.2 min on 2 vCPUs (AMD EPYC).", "Together these used 2.8 vCPU-hours."]}}